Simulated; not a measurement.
{"property": "adsorption energy", "adsorbate": "H2O2", "adsorbate_name": "hydrogen peroxide", "adsorbate_formula": "H2O2", "surface": "bare Pd(111)", "series": ["Adsorption of oxidants on bare Pd(111), changing the oxidant", "Adsorption of H2O2 on the close-packed faces of bare metals, changing the metal"], "definition": "The energy of the slab with one adsorbate, less those of the relaxed clean slab and the free adsorbate, so that a negative one means binding. It has no zero-point, thermal or spin–orbit term.", "method": "Plane-wave PAW DFT, with a dipole correction and Gaussian smearing of 0.2 eV, extrapolated to none. r²SCAN+rVV10 relaxed the slabs at a cutoff of 570 eV with a shifted 2×2 mesh, and their energies are single points with a shifted 3×3 mesh. rev-vdW-DF2, vdW-DF2 and RPBE each relaxed the lowest structure and its references again, with no search of its own (so a looser form may be lower in it) and with the slab scaled to its own lattice, at 510 eV (570 for vdW-DF2). The free adsorbate is in a box, at Γ with 0.01 eV of smearing. The DFT code's cutoffs are the middle of a smooth edge, and its single points have its search for lower electronic states. The slab's runs have no spin, though r²SCAN+rVV10 would lower the clean one's free energy at this smearing by 0.43 eV by making it magnetic, which is probably an artefact.", "slab": "The slab was cut from the bulk crystal, with 4 atomic layers. The lowest 2 are held at the bulk's places. Its cell has 64 Pd, and one adsorbate on one side, which is 0.95 per nm².", "search": "The learned potential PET-MAD with D3 and another learned potential proposed poses from 208 starts and 48 further moves. DFT took a few steps in 10 trials, and went on to relax 3. The search was for the whole molecule, and didn't look for its reactions, whose products may lie much lower. Starts were put in contact, so a barrier may lie between the gas and a structure here.", "known_errors": "Against 16 measured energies of NH₃ and small organic molecules on Cu, Ag, Au and Pt, r²SCAN+rVV10 failed our check. It missed them by 0.22 eV on average (31% of their mean), always binding too strongly, and changes between like cases by 0.22 eV (42%). The other methods' errors in the energies were 11% in rev-vdW-DF2, 34% in vdW-DF2 and 55% in RPBE (4 cases). Against the RPA on its own structures, on Cu, Ru, Mo and TiN, r²SCAN+rVV10 bound molecules more strongly by 0.42 eV on average (44%, in 38 cases), and atoms and radicals by 0.45 eV (12%, in 17). rev-vdW-DF2 did so by 21% and 13%. In 70 random cases, two searches that were at least as thorough as this one differed by over 0.05 eV in five (by up to 1.2 eV, or about 50%), and in a sixth only one of them found a minimum with the molecule whole. So a lower structure is missed in a few per cent or more. In 25 cases, 1.3 to 2 times the area moved the energy by 0.02 eV on average (1%), and 0.19 at most. On ten metallic faces two more held layers moved CO's and O's energies by 0.06 eV on average (2%), and by 0.13 at most.", "adsorption_energy_eV": {"r²SCAN+rVV10": -0.64, "rev-vdW-DF2": -0.49, "vdW-DF2": -0.38, "RPBE": -0.06}, "agreement": "The 4 functionals agree on the sign. They span 0.58 eV, or 91% of r²SCAN+rVV10's value.", "lower_product_from_another_start": {"about": "So in r²SCAN+rVV10 the whole adsorbate is at best metastable. The barrier to this wasn't calculated and may be high, and other products may lie lower.", "binding": "It is split into 2 × OH (bonded to the surface's Pd). Within the adsorbate 1 O–O bond opened.", "energy_from_the_same_zero_eV": {"r²SCAN+rVV10": -2.86, "rev-vdW-DF2": -2.5, "vdW-DF2": -2.39, "RPBE": -1.78}}, "in_r²SCAN+rVV10": {"geometry": {"about": "A bond here is a distance within 0.4 Å of the sum of two covalent radii, or 0.3 Å with H.", "binding": "1 of its O is bonded to 1 Pd of the surface.", "bonds_to_the_surface": {"adsorbate O (which had bonds to 1 H and 1 O) to surface Pd": {"ang": [2.29], "bond_index_ICOBI": [0.15]}}, "height_of_its_lowest_O_over_the_outermost_Pd_ang": 2.32, "its_most_changed_bonds_free_and_adsorbed_ang": {"O–H": [[0.965, 0.984], [0.966, 0.972]], "O–O": [[1.451, 1.459]]}, "angles_free_and_adsorbed_deg": {"at its bonded O": [[100.2], [101.3]]}, "largest_move_in_the_slab_but_for_H_ang": {"Pd": 0.04}, "shortest_distance_to_its_periodic_images_ang": 8.72}, "parts_of_the_energy_eV": {"straining_the_slab": 0.01, "straining_the_adsorbate": 0.02, "joining_the_two_in_those_shapes": -0.67}, "rVV10's_term_within_the_whole_eV": -0.19, "bader_charges_e": {"net_on_the_adsorbate's_atoms": -0.01, "at_its_closest_bonds_before_and_after": {"adsorbate O (which had bonds to 1 H and 1 O)": [-0.57, -0.6], "surface Pd": [-0.03, 0.09]}}, "dipole_of_the_free_adsorbate_debye": 1.75, "work_function_clean_and_covered_eV": [5.33, 5.37], "d_band_centre_of_the_clean_site_from_the_fermi_level_eV": {"Pd": -1.82}, "vibrations": {"about": "Harmonic and unscaled. The slab is fixed. Modes against the surface are rough, and those under 100 cm⁻¹ aren't listed.", "free_per_cm": [3758, 3757, 1439, 1333, 942, 377], "adsorbed_per_cm": [3657, 3368, 1406, 1312, 865, 489, 227, 206, 144], "change_of_zero_point_energy_on_adsorption_eV": 0.01}, "structure": {"about": "In Å, from the slab's nearest atom, with z along the outward normal.", "cell_ang": [[11.004, 0.0, 0.0], [-5.502, 9.529, 0.0], [0.0, 0.0, 24.0]], "adsorbate": ["O -1.22 0.67 2.86", "O -0.08 -0.04 2.28", "H -1.74 0.87 2.05", "H -0.32 -0.96 2.48"], "nearest_atoms_of_the_slab": ["Pd 0.00 0.00 0.00", "Pd -2.78 0.00 -0.05", "Pd -1.39 2.39 -0.04", "Pd -1.39 -2.39 -0.04", "Pd 1.37 -2.39 -0.04", "Pd -4.14 2.38 -0.03", "Pd 2.76 0.00 -0.04", "Pd 1.38 2.40 -0.04", "Pd -1.39 0.79 -2.28", "Pd -5.51 0.00 -0.03"]}}, "as_the_other_functionals_relaxed_it": {"rev-vdW-DF2": {"lattice_longer_by_percent": 0.6, "bond_from_its_O_to_Pd_ang": 2.32}, "vdW-DF2": {"lattice_longer_by_percent": 5.1, "bond_from_its_O_to_Pd_ang": 2.44}, "RPBE": {"lattice_longer_by_percent": 2.3, "binding": "Its O is near enough to the surface's Pd for a long or partial bond.", "distance_from_its_O_to_Pd_ang": 2.67}}, "orbital_levels_from_the_vacuum_eV": {"about": "An empty level within 1.2 eV of the vacuum is left out.", "r²SCAN+rVV10": {"free_adsorbate": {"highest_filled": -6.84}}}, "runs_below": "They are those on the slab with its adsorbate, and any that ran out of memory. The references' had like inputs, and are left out with their warnings. The first steps were stopped after six on purpose, which the DFT code can call a failure.", "run_times": ["relaxations with a learned potential, and not DFT (68 atoms): 18 s on one shared H100.", "search for poses with the learned potential PET-MAD-S 1.6.0 and D3 (68 atoms): 598 s on 16 vCPUs (Intel Xeon).", "r²SCAN+rVV10 first steps from several poses in the DFT code, 3 runs (68 atoms): 604 to 1,738 s each on 8 vCPUs (AMD EPYC, Intel Xeon).", "r²SCAN+rVV10 relaxation, 2 runs (68 atoms): 313 to 668 s each on 8 vCPUs (AMD EPYC, Intel Xeon).", "r²SCAN+rVV10 forces at displaced structures, for vibrations, in the DFT code (68 atoms): 1,712 s on 8 vCPUs (AMD EPYC).", "r²SCAN+rVV10 single point, 2 runs (68 atoms): 533 to 769 s each on 8 vCPUs (Intel Xeon).", "rev-vdW-DF2 relaxation, 2 runs (68 atoms): 237 to 451 s each on 8 vCPUs (Intel Xeon).", "rev-vdW-DF2 single point, 2 runs (68 atoms): 88 to 119 s each on 8 vCPUs (AMD EPYC, Intel Xeon).", "vdW-DF2 relaxation, 2 runs (68 atoms): 368 to 636 s each on 8 vCPUs (Intel Xeon).", "vdW-DF2 single point, 2 runs (68 atoms): 81 to 132 s each on 8 vCPUs (AMD EPYC).", "RPBE relaxation, 2 runs (68 atoms): 219 to 236 s each on 8 vCPUs (AMD EPYC, Intel Xeon).", "RPBE single point, 2 runs (68 atoms): 91 to 171 s each on 8 vCPUs (AMD EPYC, Intel Xeon)."]}